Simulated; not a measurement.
{"formula": "MgMn2(BO3)2", "space_group": "R-3", "property": "Bader charges", "method": {"name": "r²SCAN+U (U = 1.7 eV on Mn), with Bader's analysis of the density", "program": "our DFT code", "known_error": "In our tests on over 100 crystals, our DFT code's and VASP's mean charges of an element differed by 0.01 e in the median, and by about 0.3 e at most, in perchlorates, where our DFT code's match a calculation with all the electrons."}, "notes": ["A Bader charge is not an oxidation state: in a salt it's usually smaller, and in an alloy it also counts how the atoms share the space.", "Our own script averages the atoms' charges, and gives any maximum of the density on a bond between two like atoms of a non-metal or metalloid to those atoms.", "The remaining notes are on the crystal's structure and ground state.", "In our tests on oxides of divalent Mn or Ni, the gap in r²SCAN with a U was mostly too narrow, by up to 1.8 eV.", "r²SCAN+U can choose the wrong magnetic order, or give one to a crystal that really has none."], "caution": "The crystal's structure or ground state is in some doubt; see the notes after the results.", "structure": {"cell": {"a": 4.861, "c": 15.802}, "sites": [["Mg", "3a", 0, 0, 0], ["Mn", "6c", 0, 0, 0.1933], ["B", "6c", 0, 0, 0.4146], ["O", "18f", 0.0303, 0.4054, 0.2499]], "relaxed_in": "r²SCAN+U (U = 1.7 eV on Mn)", "starting_structure": "a calculated one from the Alexandria database"}, "values": {"mean_charges_e": {"Mg": 1.77, "Mn": 1.52, "B": 2.41, "O": -1.61}, "mean_basin_volumes_Å3": {"Mg": 4.7, "Mn": 10.0, "B": 1.5, "O": 13.3}}, "ground_state": {"method": "r²SCAN+U", "program": "our DFT code", "energy_above_hull_meV_per_atom": 8, "magnetic_order": "antiferromagnetic"}, "notes_on_the_results": {"notes": ["The remaining notes are on the crystal's structure and ground state.", "The crystal's relaxation moved far from the starting structure.", "The crystal's relaxation began in space group P-1 with 11 atoms in the primitive cell, and ended within 0.03 Å of the higher symmetry of space group R-3."]}, "run_times": {"this_property": ["Our DFT code, r²SCAN+U single point with Bader charges (11 atoms, 432 k-points, spin-polarised): 23 s on 16 vCPUs (AMD EPYC)."]}}